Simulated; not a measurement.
{"formula": "Cu2ZnGeTe4", "space_group": "I-4", "property": "effective masses", "method": {"name": "HSE06 with spin–orbit coupling and without phonons, as the bare bands' conductivity masses, averaged over each edge's carriers at 300 K", "program": "dft"}, "notes": ["Coordinates of k are in the reciprocal axes of the conventional cell.", "The remaining notes are on the crystal's structure and ground state.", "r²SCAN+rVV10 puts Cu's and Ag's filled d levels too high, so such a compound's gap is typically 0.6 to 1.1 eV too narrow, and can close."], "caution": "Some of these results are doubtful; see the notes after them.", "values": {"electron_mass_mₑ": 0.27, "electron_mass_in_the_lightest_direction_mₑ": 0.26, "electron_mass_in_the_heaviest_direction_mₑ": 0.31, "electron_density_of_states_mass_mₑ": 0.42, "effective_density_of_conduction_states_at_300_K_per_cm3": 6.9e+18, "hole_mass_mₑ": 0.38, "hole_mass_in_the_lightest_direction_mₑ": 0.37, "hole_mass_in_the_heaviest_direction_mₑ": 0.38, "hole_density_of_states_mass_mₑ": 0.48, "effective_density_of_valence_states_at_300_K_per_cm3": 8.2e+18}, "structure": {"cell": {"a": 5.992, "c": 11.922}, "sites": [["Cu", "2a", 0, 0, 0], ["Cu", "2c", 0, 0.5, 0.25], ["Zn", "2b", 0, 0, 0.5], ["Ge", "2d", 0, 0.5, 0.75], ["Te", "8g", 0.239, 0.2491, 0.1236]], "relaxed_in": "r²SCAN+rVV10", "starting_structure": "a calculated one from the Materials Project"}, "ground_state": {"method": "r²SCAN+rVV10", "program": "dft", "energy_above_hull_meV_per_atom": 11, "magnetic_order": "none"}, "notes_on_the_results": {"notes": ["Electrons at 300 K, from the DFT code's levels in HSE06, with spin–orbit coupling. The sums are on a k-mesh of 28,800 points, which is filled where there are carriers. HSE06's levels were found at 175 distinct points, and give a gap of 0.33 eV. The electrons lie in two valleys at the zone-boundary point k = (0.5, 0.5, 0). Another minimum is 0.19 eV further from the gap, in one valley at Γ.", "Over all their valleys, the conductivity mass is 0.26 mₑ in the ab plane and 0.31 along c, with a harmonic mean of 0.27. The density-of-states mass is 0.42 mₑ, and so the complexity factor is 1.9, which is that mass over the conductivity mass's harmonic mean in all three directions, both unrounded, to the power 3/2. Among the calculated states within 0.1 eV of the edge and the valleys within 0.2 eV, the next band lies at least 1.26 eV higher at the same wavevector.", "HSE06 can misplace one valley against another by 0.1 eV. The assured values, the least that are left with any one moved that far, though none beyond 0.2 eV is moved towards the edge, are 0.42 mₑ for the density-of-states mass and 1.9 for the complexity factor. With such a move either way, of the farther valleys too, or with none, the conductivity mass is estimated at 0.26 mₑ in whichever direction is then lightest, and 0.30 to 0.31 in the heaviest.", "The least direct gap is only 0.52 eV. Light masses often go nearly as that gap, and then share HSE06's error in it. Their mean at 300 K can be well above the mass at the edge itself.", "Holes at 300 K, from the DFT code's levels in HSE06, with spin–orbit coupling. The sums are on a k-mesh of 41,616 points, which is filled where there are carriers. HSE06's levels were found at 203 distinct points, and give a gap of 0.33 eV. The holes lie in one valley at Γ.", "Over all their valleys, the conductivity mass is 0.38 mₑ in the ab plane and 0.37 along c, with a harmonic mean of 0.38. The density-of-states mass is 0.48 mₑ, and so the complexity factor is 1.4, which is that mass over the conductivity mass's harmonic mean in all three directions, both unrounded, to the power 3/2. Somewhere among the calculated states within 0.1 eV of the edge, the band meets the next."], "on_the_method": {"known_error": "We have no test on so narrow a gap, and in our tests on 15 crystals without moments and with gaps over 1 eV, HSE06's electron masses were typically 10% from the measured ones, while holes' are less sure."}}, "run_times": {"this_property": ["HSE06 single point with band energies, 2 runs (8 atoms, 75 k-points): 1.7 min (bands at 2 k-points) and 1.9 min (bands at 3 k-points) on 16 vCPUs (Intel Xeon).", "HSE06 single point (8 atoms, 75 k-points): 30 s on 16 vCPUs (AMD EPYC).", "r²SCAN single point with band energies, 2 runs (8 atoms, 32 k-points): 13 s (bands at 47 k-points) and 14 s (bands at 48 k-points) on 4 vCPUs (AMD EPYC).", "r²SCAN+SOC single point with band energies, 2 runs (8 atoms, 32 k-points): 40 s (bands at 48 k-points) and 53 s (bands at 47 k-points) on 16 vCPUs.", "HSE06+SOC single point with band energies, 46 runs (8 atoms, 32 k-points): from 2.8 min (bands at 3 k-points) to 23 min (bands at 9 k-points) on 16 vCPUs, summing to 6.9 h.", "Together these used 112 vCPU-hours."]}}